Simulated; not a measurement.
{"fragment": "TaI", "formula": "TaI", "face": "Al₃Ta(110)", "about": "Part of a network of reactions for the thermal atomic layer deposition of Al3Ta on itself. The slab was cut from the crystal at rev-vdW-DF2's lattice (a = 3.846, c = 8.550 Å), and is 8.1 Å thick, with its lowest 57% of atoms held and Al outermost. In rev-vdW-DF2 it had the lowest surface energy of 23 endings of 9 low-index faces that aren't polar, each in its smallest cell, at chemical potentials midway between those of the film's equilibria with its two neighbouring solids. In rev-vdW-DF2's tests of this slab with Cl, CO and an adatom, a finer k-mesh than the energies' moved an energy of adsorption by up to 0.01 eV (0.7%), a wider cell (where the site was the same) by 0.01 eV (0.6%), and more held layers by 0.04 eV (2.3%), where the percentages are of those energies' mean size.", "method": "Plane-wave PAW DFT. rev-vdW-DF2 made the structures and vibrations, from starts that learned potentials proposed, and r²SCAN+rVV10, optB88-vdW and RPBE are single points on those structures. optB88-vdW is close kin to rev-vdW-DF2, so their agreement shows little, and RPBE has no dispersion, so it binds large fragments too weakly. A star marks what is adsorbed. Each fragment is alone in its cell on a clean face, where a film that grows is crowded and rough. Energies are electronic, with no zero-point energy unless they say so. The slab is Al66Ta18, with its lowest 48 atoms held, in a cell of 1.40 nm² by 25 Å, with a dipole correction. Its k-mesh is 2×2 shifted for structures and 3×3 for energies, which are extrapolated from a Gaussian smearing of 0.2 eV. Each energy had a search for lower electronic states. rev-vdW-DF2's also tested for a magnet, and the other methods have spin only where it found one. Free molecules and solids were relaxed in rev-vdW-DF2 too, in cells and meshes of their own, and each method has one cutoff for them and the slab. Atoms count as bonded within 1.22 times the sum of their covalent radii plus 0.1 Å, and hollows of different stacking aren't told apart. Wavenumbers are with the slab held still, so by the reduced mass the stretch of a bond to one of its atoms is too low, by up to about half where that atom is much the lighter.", "search": "The learned potential PET-MAD relaxed 40 starts, which were made by docking it at random sites. It then tried 16 changes to the lowest. Another learned potential relaxed 48 more starts. DFT relaxed 5 of the proposed structures.", "known_errors": ["Against 9 binding energies of H, O and small molecules on Ru, Rh and Ir, derived from measurements, the mean absolute error was 0.33 eV (29% of the mean size) in rev-vdW-DF2, 0.49 (43%) in r²SCAN+rVV10, 0.33 (29%) in optB88-vdW and 0.29 (25%) in RPBE. In rev-vdW-DF2, all of them were too strong. RPBE's error is mostly that of NH₃ and two alkanes, which it binds too weakly or not at all. In rev-vdW-DF2, 7 differences between them of over 0.2 eV (0.61 on average) were 25% off, and 100% had the right sign. So rev-vdW-DF2 missed our pass mark (0.2 eV and 25%, with differences under 50% off and 85% right in sign). Trends between faces are barely tested. No measured case had a halogen, a precursor or a large ligand, or was on Mo or a compound.", "In all 26 whole reactions that were checked against tabulated enthalpies (of metal halides, carbonyls and RuO₄), all four methods put the way from the gaseous precursor to the film too far uphill, by a mean 1.6 to 1.9 eV a molecule (47% to 57% of the mean size). Their spread doesn't show this error, and how it's shared among the steps is unknown.", "A random 75 early fragments were searched again, about three times as hard and from another seed. In rev-vdW-DF2 that found a state over 0.1 eV lower (3% of a mean formation energy) in 6 of them, by at most 0.8 eV. The larger ones among them had had about 50 to 65 starts on PET-MAD, where later ones have 112."], "formation_energy_eV": {"reaction": "Ta(solid) + HI(g) → TaI* + 0.5 H2(g)", "rev-vdW-DF2": -0.24, "r²SCAN+rVV10": -0.2, "optB88-vdW": -0.35, "RPBE": -0.07, "range": "0.28 eV, 130% of their mean size (0.15 eV without RPBE)", "signs": "agree"}, "in_rev-vdW-DF2": {"bonded": "Ta to 5 Al and 1 Ta", "bonds_to_the_slab_Å": {"Ta1–Ta(s)": [2.58], "Ta1–Al(s)": [2.7, 2.7, 2.88, 2.88, 3.2]}, "own_bonds_Å": {"Ta1–I2": 2.72}, "bader_charge_e": -0.57, "bader_charges_e": {"Ta1": -0.06, "I2": -0.5}, "work_function_eV": {"clean": 4.01, "with_it": 4.34}, "d_band_centre_of_the_bonded_atoms_when_clean_eV": 0.47, "largest_move_of_a_slab_atom_Å": 0.29, "wavenumbers_cm-1": "13 28 58 109 132 179", "poses_and_their_eV_above_it_on_the_structures_mesh": [["Ta to 5 Al and 1 Ta", 0.0], ["Ta to 5 Al", 0.03]], "structure_Å": "Ta1 0.00 0.00 1.18; I2 2.00 -0.01 3.03; Ta(s) 0.35 0.00 -1.38; Al(s) -2.37 0.00 -0.97; Al(s) 1.60 -2.12 0.07; Al(s) -1.13 2.27 0.24; Al(s) -1.12 -2.27 0.23; Al(s) 1.60 2.11 0.07"}, "run_times": ["a search for a fragment's poses with the learned potential PET-MAD (86 atoms): 118 s on 16 vCPUs (AMD EPYC).", "relaxations with a learned potential, and not DFT (86 atoms): 6 s on one shared H100.", "rev-vdW-DF2 relaxation of a slab, 6 runs (84 to 86 atoms): 35 to 337 s each on 16 vCPUs (AMD EPYC, Intel Xeon).", "rev-vdW-DF2 single point on a slab, with a search for lower electronic states, 4 runs (84 to 86 atoms): 18 to 404 s each on 16 vCPUs (AMD EPYC, Intel Xeon).", "r²SCAN+rVV10 single point on a slab, with a search for lower electronic states, 2 runs (84 to 86 atoms): 126 to 388 s each on 16 vCPUs (AMD EPYC, Intel Xeon).", "optB88-vdW single point on a slab, with a search for lower electronic states, 2 runs (84 to 86 atoms): 29 to 51 s each on 16 vCPUs (AMD EPYC).", "RPBE single point on a slab, with a search for lower electronic states, 2 runs (84 to 86 atoms): 28 to 35 s each on 16 vCPUs (AMD EPYC).", "rev-vdW-DF2 force constants of an adsorbate by finite differences in the DFT code (86 atoms): 228 s on 16 vCPUs (AMD EPYC)."]}